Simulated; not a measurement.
{"material": "amorphous SiO₂/largely crystalline HfO₂ with an oxide layer of Ti", "family": "dipole layers between amorphous silica and largely crystalline hafnia", "design": {"dopant": "Ti", "codopant": null, "share": 50}, "added_cations_1e14_per_cm2": {"Ti": 7.26}, "method": "Learned potentials made this structure. NEP89 quenched the two films, and PET-MAD relaxed them, and then, with every mass set to 25 u, melted the middle of the stack at 5000 K, held it at 3200 K for 4.5 ps, cooled it to 1400 K in 9 ps and then to 100 K, and relaxed it. r²SCAN at 500 eV (PAW, Γ point, dipole correction) then relaxed it for up to 12 steps, towards 0.12 eV/Å. Atoms tagged 0 stayed where the potentials put them, and those tagged 2 moved as one body. The undoped stacks' and crystalline oxides' values were calculated beforehand in the DFT code, with the same PAW files. A threshold shift is the vacuum step of a blank, which is the same stack with a layer of HfO₂, less this stack's.", "check_against_measurements": "This method missed its check: for six elements, differences between mean shifts were 0.32 V off, where 0.25 was allowed and predicting no change gives 0.44. That supports a large change's direction, and not its size. The other quantities are unchecked. Measured with Ti alone, in other stacks: about +0.25 V for 1 nm of its oxide (Maeng et al., Applied Physics Letters 96, 082905, 2010).", "limits": "There is no silicon channel, gate metal or fixed charge, and the layer was put at the interface by hand. The potentials have no explicit long-range electrostatics. PET-MAD's energies favour large dipoles more than r²SCAN's do, so it probably exaggerates differences between layers. The slab's free faces can set its gap. The melt's height is fixed by an assumed volume for each oxide, which the added thickness mostly repeats.", "note": "This is one small glass. Its step scatters from glass to glass by 0.6 to 1.2 V, depending on the layer, so only the mean of many is a prediction. A state's shares are as the DFT code divides it among the atoms, and another division would give other shares.", "zero_of_the_shifts": "The blank only adds HfO₂ to HfO₂, which should shift nothing, yet its vacuum step lies 0.26 ± 0.05 V from that of the stack with no layer, for an unknown cause. So the zero of these shifts is unsure by about that much, and those from the blank were mostly more negative than the measured ones. This layer's mean shift is negative from the blank and positive from the stack with no layer, so the calculation doesn't show which way it moves a threshold.", "threshold_shift_of_all_cells_V": {"mean": -0.029, "standard_error": 0.062, "cells": 127, "mean_from_the_stack_with_no_layer": 0.234}, "r2SCAN": {"vacuum_step_hafnia_less_silica_eV": -1.824, "slab_gap_eV": 3.002, "highest_filled_state_shares": {"O": 0.94, "Si": 0.0, "Hf": 0.04, "Ti": 0.01}, "lowest_empty_state_shares": {"O": 0.2, "Si": 0.01, "Hf": 0.02, "Ti": 0.77}, "threshold_shift_V": 1.056, "largest_force_left_eV_per_angstrom": 0.072, "dopants": {"Ti": {"effective_coordination_number": 4.16, "oxygen_bond_angstrom": 1.847, "share_of_its_oxygens_on_Si": 0.44, "share_of_its_oxygens_on_Hf": 0.41}}, "Si_O_Si_bridges": 40, "oxygens_on_one_Si": 16, "O_O_bonds": 0}, "structure_from_the_learned_potentials": {"cell_angstrom": [10.5, 10.5, 29.0], "elements": "O Si Si O O Si Si O O Si O O O O O O Si Si O O O O O Si O O O O O Si O O Si Si Si O O O O O Si O Si O O Si O Si O O O O O O Si Si Si O Si O Si O O O O O Si Si Si O O O O O Hf O O O O O Hf O Hf O Hf O O O O Hf O O O O O Hf O Hf Hf O Hf O O Hf Hf O O O O Hf O O Hf O O Hf Hf O Hf Hf O Hf Hf O O O Hf O O O O Hf O Hf O O Hf Hf O O O O O O O Ti O Ti O O O O Ti O O O O O O O Ti O O Ti Ti Ti O Ti", "tags": "100010010110110111110011000011111010011100101100100110011100101100100111222212212121221211222221122221211212112212211212111111212112211222111111111111111111111111111111", "positions_angstrom": [[1.309, 2.416, 11.007], [0.858, 0.258, 6.599], [0.683, 7.931, 6.251], [0.767, 7.976, 7.881], [4.164, 0.21, 14.03], [5.648, 7.048, 6.506], [1.409, 3.101, 6.664], [1.933, 2.153, 13.68], [6.904, 7.275, 5.453], [0.755, 10.029, 16.46], [8.544, 0.132, 11.443], [8.52, 2.298, 8.126], [3.706, 4.266, 16.902], [4.828, 0.466, 11.552], [2.857, 6.079, 7.971], [10.226, 8.88, 16.015], [0.448, 5.889, 12.964], [4.966, 1.837, 10.67], [4.416, 5.52, 12.526], [1.642, 9.031, 10.365], [10.346, 3.455, 6.406], [1.143, 9.414, 5.717], [5.785, 1.028, 16.152], [4.365, 5.381, 14.139], [4.306, 6.373, 5.85], [8.108, 4.556, 6.905], [7.948, 8.412, 7.538], [8.141, 2.042, 5.653], [5.669, 6.151, 14.82], [7.523, 2.534, 9.403], [5.26, 3.189, 11.541], [3.158, 7.083, 10.352], [2.337, 7.982, 11.386], [8.178, 8.204, 5.917], [4.516, 9.85, 12.691], [1.36, 10.481, 8.122], [1.685, 6.778, 5.723], [3.613, 2.145, 9.818], [6.979, 9.447, 9.559], [6.797, 3.868, 15.22], [8.206, 0.493, 6.207], [6.148, 6.028, 7.654], [8.575, 1.64, 12.044], [6.993, 0.261, 7.302], [1.063, 4.39, 12.815], [8.453, 9.419, 10.364], [1.627, 2.932, 8.251], [8.802, 3.104, 6.73], [9.806, 9.432, 9.461], [5.395, 8.51, 7.235], [6.852, 3.969, 9.156], [8.415, 2.608, 10.743], [3.277, 8.899, 12.304], [9.749, 0.4, 6.721], [2.838, 5.842, 6.377], [2.205, 2.969, 9.774], [5.317, 4.814, 11.362], [4.747, 5.22, 9.892], [6.639, 9.308, 7.97], [1.596, 1.596, 6.031], [0.924, 2.782, 12.565], [2.412, 4.269, 6.091], [1.358, 7.06, 12.262], [6.233, 1.58, 9.672], [9.667, 7.594, 5.728], [8.064, 9.692, 5.212], [3.263, 5.735, 9.512], [0.899, 9.18, 8.972], [7.376, 5.182, 8.222], [8.386, 6.0, 9.192], [9.95, 2.116, 12.764], [2.302, 4.566, 10.065], [4.651, 6.556, 21.977], [4.321, 8.306, 23.788], [3.172, 10.056, 23.362], [7.13, 4.806, 23.741], [1.04, 6.146, 17.558], [9.574, 8.309, 23.785], [7.172, 10.06, 21.782], [0.296, 1.063, 16.385], [0.509, 1.306, 22.255], [4.166, 3.772, 14.395], [5.765, 4.805, 22.263], [7.825, 7.04, 15.447], [3.175, 3.056, 23.359], [1.878, 4.812, 23.738], [6.122, 3.131, 18.1], [7.178, 6.55, 21.78], [6.076, 1.277, 20.014], [7.666, 10.118, 19.707], [4.648, 3.056, 21.968], [4.647, 10.059, 21.977], [9.9, 6.56, 21.972], [1.876, 1.306, 23.728], [9.573, 4.812, 23.788], [2.056, 9.837, 19.691], [6.299, 10.002, 18.099], [8.428, 6.556, 23.365], [5.763, 1.308, 22.266], [9.571, 1.302, 23.783], [8.427, 3.057, 23.37], [4.921, 8.71, 16.121], [1.923, 3.06, 21.775], [2.058, 3.25, 19.735], [4.811, 4.74, 18.539], [7.179, 3.057, 21.783], [3.748, 2.544, 19.088], [9.899, 3.06, 21.979], [1.08, 1.293, 20.017], [10.179, 1.427, 18.32], [9.893, 10.056, 21.967], [7.132, 8.306, 23.733], [9.887, 4.736, 18.314], [1.923, 10.053, 21.774], [1.927, 6.556, 21.775], [7.467, 3.036, 19.685], [7.639, 6.691, 19.629], [4.318, 1.311, 23.787], [4.745, 8.378, 18.34], [3.175, 6.555, 23.363], [6.371, 6.009, 17.785], [5.034, 1.369, 18.164], [2.038, 6.617, 19.546], [9.106, 6.719, 18.171], [0.72, 4.961, 20.066], [3.638, 6.637, 17.924], [0.514, 4.81, 22.26], [3.329, 8.237, 19.818], [1.88, 8.308, 23.732], [0.839, 3.189, 18.185], [0.87, 8.25, 20.14], [8.426, 10.056, 23.364], [7.129, 1.31, 23.742], [9.753, 6.985, 16.145], [5.972, 8.047, 19.887], [4.32, 4.802, 23.782], [0.513, 8.31, 22.257], [5.761, 8.308, 22.263], [8.732, 1.32, 20.028], [6.03, 4.749, 20.173], [3.239, 4.965, 19.832], [8.546, 4.817, 19.841], [8.941, 4.979, 16.423], [6.787, 5.447, 11.574], [8.182, 1.525, 15.674], [7.499, 0.064, 16.537], [3.724, 10.189, 18.321], [6.784, 2.155, 14.806], [2.188, 9.641, 15.782], [8.336, 8.056, 11.233], [3.136, 6.208, 14.839], [7.337, 1.811, 13.089], [2.498, 5.522, 16.408], [9.593, 5.751, 12.076], [0.909, 9.967, 18.108], [5.668, 8.788, 13.21], [1.553, 4.12, 15.666], [8.846, 2.964, 18.153], [8.743, 10.439, 17.906], [7.389, 9.411, 15.207], [2.735, 2.88, 15.171], [3.368, 1.545, 16.392], [0.147, 6.339, 14.488], [8.28, 6.282, 11.006], [6.173, 8.108, 14.828], [7.18, 5.41, 16.114], [8.505, 8.405, 20.072], [3.823, 10.37, 15.749]]}, "structure_after_r2SCAN": {"cell_angstrom": [10.5, 10.5, 29.0], "elements": "O Si Si O O Si Si O O Si O O O O O O Si Si O O O O O Si O O O O O Si O O Si Si Si O O O O O Si O Si O O Si O Si O O O O O O Si Si Si O Si O Si O O O O O Si Si Si O O O O O Hf O O O O O Hf O Hf O Hf O O O O Hf O O O O O Hf O Hf Hf O Hf O O Hf Hf O O O O Hf O O Hf O O Hf Hf O Hf Hf O Hf Hf O O O Hf O O O O Hf O Hf O O Hf Hf O O O O O O O Ti O Ti O O O O Ti O O O O O O O Ti O O Ti Ti Ti O Ti", "tags": "100010010110110111110011000011111010011100101100100110011100101100100111222212212121221211222221122221211212112212211212111111212112211222111111111111111111111111111111", "positions_angstrom": [[1.329, 2.377, 10.95], [0.858, 0.258, 6.599], [0.683, 7.931, 6.251], [0.767, 7.976, 7.881], [4.292, 0.212, 13.919], [5.648, 7.048, 6.506], [1.409, 3.101, 6.664], [2.005, 2.085, 13.58], [6.904, 7.275, 5.453], [0.819, 10.027, 16.231], [8.583, 0.127, 11.393], [8.52, 2.298, 8.126], [3.776, 4.237, 16.722], [4.811, 0.438, 11.426], [2.857, 6.079, 7.971], [10.278, 8.892, 15.788], [0.512, 5.831, 12.86], [4.979, 1.832, 10.6], [4.415, 5.528, 12.39], [1.646, 9.011, 10.354], [10.346, 3.455, 6.406], [1.143, 9.414, 5.717], [5.867, 1.001, 16.0], [4.416, 5.377, 13.993], [4.306, 6.373, 5.85], [8.108, 4.556, 6.905], [7.948, 8.412, 7.538], [8.141, 2.042, 5.653], [5.728, 6.149, 14.644], [7.54, 2.542, 9.397], [5.276, 3.171, 11.489], [3.249, 7.113, 10.298], [2.385, 7.963, 11.337], [8.178, 8.204, 5.917], [4.552, 9.832, 12.576], [1.36, 10.481, 8.122], [1.685, 6.778, 5.723], [3.641, 2.165, 9.743], [6.976, 9.431, 9.56], [6.854, 3.879, 15.034], [8.206, 0.493, 6.207], [6.148, 6.028, 7.654], [8.617, 1.626, 11.992], [6.993, 0.261, 7.302], [1.114, 4.331, 12.75], [8.459, 9.398, 10.345], [1.627, 2.932, 8.251], [8.802, 3.104, 6.73], [9.805, 9.417, 9.441], [5.395, 8.51, 7.235], [6.852, 3.969, 9.156], [8.445, 2.627, 10.724], [3.284, 8.891, 12.286], [9.749, 0.4, 6.721], [2.838, 5.842, 6.377], [2.228, 2.979, 9.75], [5.348, 4.789, 11.271], [4.77, 5.189, 9.808], [6.639, 9.308, 7.97], [1.596, 1.596, 6.031], [0.96, 2.728, 12.508], [2.412, 4.269, 6.091], [1.426, 6.982, 12.16], [6.265, 1.572, 9.638], [9.667, 7.594, 5.728], [8.064, 9.692, 5.212], [3.287, 5.736, 9.495], [0.899, 9.18, 8.972], [7.376, 5.182, 8.222], [8.398, 6.008, 9.171], [9.982, 2.082, 12.736], [2.327, 4.572, 10.07], [4.765, 6.536, 21.758], [4.435, 8.286, 23.568], [3.286, 10.036, 23.142], [7.244, 4.786, 23.522], [1.112, 6.147, 17.381], [9.688, 8.289, 23.566], [7.287, 10.04, 21.563], [0.367, 1.062, 16.168], [0.623, 1.286, 22.036], [4.239, 3.764, 14.242], [5.88, 4.786, 22.044], [7.902, 7.033, 15.237], [3.29, 3.036, 23.14], [1.992, 4.792, 23.518], [6.219, 3.113, 17.89], [7.292, 6.53, 21.561], [6.182, 1.256, 19.81], [7.777, 10.096, 19.499], [4.763, 3.036, 21.749], [4.761, 10.039, 21.758], [10.014, 6.54, 21.753], [1.99, 1.286, 23.508], [9.687, 4.792, 23.569], [2.144, 9.818, 19.459], [6.401, 9.956, 17.909], [8.543, 6.537, 23.146], [5.878, 1.289, 22.047], [9.685, 1.282, 23.564], [8.541, 3.038, 23.151], [5.008, 8.675, 15.926], [2.037, 3.04, 21.556], [2.157, 3.232, 19.52], [4.897, 4.719, 18.34], [7.293, 3.037, 21.564], [3.852, 2.529, 18.893], [10.013, 3.04, 21.76], [1.184, 1.273, 19.794], [10.276, 1.428, 18.102], [10.007, 10.037, 21.748], [7.246, 8.286, 23.514], [9.976, 4.726, 18.112], [2.037, 10.034, 21.555], [2.042, 6.536, 21.556], [7.574, 3.021, 19.469], [7.729, 6.673, 19.427], [4.432, 1.291, 23.568], [4.847, 8.337, 18.135], [3.289, 6.536, 23.144], [6.443, 6.019, 17.587], [5.135, 1.349, 17.988], [2.145, 6.6, 19.341], [9.175, 6.715, 17.968], [0.823, 4.943, 19.856], [3.723, 6.606, 17.741], [0.628, 4.791, 22.041], [3.43, 8.236, 19.596], [1.994, 8.288, 23.513], [0.933, 3.179, 17.977], [0.976, 8.234, 19.916], [8.541, 10.036, 23.144], [7.243, 1.291, 23.523], [9.812, 7.005, 15.967], [6.063, 8.016, 19.689], [4.434, 4.782, 23.563], [0.627, 8.29, 22.038], [5.875, 8.288, 22.044], [8.844, 1.309, 19.819], [6.137, 4.731, 19.956], [3.34, 4.94, 19.638], [8.648, 4.802, 19.638], [9.005, 4.98, 16.24], [6.813, 5.416, 11.532], [8.24, 1.532, 15.537], [7.583, 0.032, 16.347], [3.822, 10.157, 18.07], [6.821, 2.152, 14.688], [2.251, 9.634, 15.554], [8.348, 8.044, 11.232], [3.191, 6.2, 14.692], [7.341, 1.763, 12.992], [2.547, 5.488, 16.237], [9.642, 5.697, 12.0], [1.003, 9.947, 17.874], [5.73, 8.766, 13.013], [1.613, 4.093, 15.499], [8.942, 2.956, 17.943], [8.838, 10.427, 17.703], [7.471, 9.401, 14.999], [2.824, 2.861, 15.032], [3.453, 1.533, 16.241], [0.236, 6.305, 14.378], [8.306, 6.272, 10.977], [6.25, 8.096, 14.627], [7.254, 5.408, 15.924], [8.601, 8.384, 19.869], [3.887, 10.345, 15.619]]}, "run_times": ["melt and quench of 2 cells with the learned potential PET-MAD, 64 runs (168 atoms): 2,288 to 5,323 s each on 4 vCPUs (AMD EPYC, Intel Xeon).", "r²SCAN relaxation, 128 runs (168 atoms): 71 to 881 s each on 16 vCPUs (AMD EPYC, Intel Xeon).", "HSE06 single point, 4 runs (168 atoms): 429 to 846 s each on 16 vCPUs (AMD EPYC, Intel Xeon)."]}